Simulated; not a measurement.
{"formula": "HoWB4", "space_group": "Pbam", "property": "phonon spectrum", "method": {"name": "harmonic phonons by finite displacements in r²SCAN", "program": "Our DFT code for the forces and phonopy 4.13 for the interpolation, with our own scripts for the force constants and sums", "known_error": "In our tests of r²SCAN on insulators without moments, the highest optical frequency at Γ, without any longitudinal shift, was typically 1.3% from the measured one (91 crystals) and the entropy at 298 K 1.2% (62), with nine in ten within about 6 and 4%, but one soft polar mode was 30% too low."}, "notes": ["The force constants are from frozen waves at 8 distinct wavevectors, on a superlattice that is at least 7 Å across.", "The LO–TO splitting is from Born charges and ε∞ found by perturbation theory in our DFT code with r²SCAN.", "On a superlattice under 10 Å across the displacements may be off by 5% or more, since it has few of the long waves on which they rest.", "The sums over the modes are given whether or not the crystal survives to each temperature, and leave out anharmonicity and thermal expansion.", "The sums also lack the part of the 4f electrons that are held in the core.", "An instability between the calculated wavevectors could be missed, as could a weak one to a uniform strain.", "The Debye temperature is that of a Debye spectrum with the same mean frequency, and can lie far from the usual one, which rests on the sound waves.", "The dispersion's lines are in the reciprocal axes of the conventional cell, and run from Γ up to the wave that doubles the primitive cell. A point with * is interpolated, which is least sure for the lowest branches, and can make a real mode imaginary. At ζ = 0 the longitudinal modes have their shift for that direction. On a superlattice under 10 Å across, a low mode with * can be off by half or more, as one was in our test of HfVGe.", "Wavevectors q are in the reciprocal axes of the conventional cell.", "Our tests of these vibrations against measurement had no crystal with a partly filled 4f shell in the core.", "The values leave out spin–orbit coupling.", "The remaining notes are on the crystal's structure and ground state.", "Ho is calculated as trivalent, with its 4f electrons held in the core, so their moment and levels are left out. Its PAW file is pslibrary's, regenerated with an added f projector that was set by agreement with VASP.", "In an intermetallic compound, boride, carbide or silicide of a transition metal, the gap in r²SCAN can be too wide as well as too narrow.", "The ground state's values with spin–orbit coupling are our DFT code's without it, plus the changes that VASP finds in r²SCAN, since our DFT code can't add it with our PAW files that hold 4f electrons in the core."], "values": {"has_imaginary_modes": false, "highest_frequency_cm-1": 900, "optical_frequencies_at_gamma_cm-1": [98, 102, 116, 116, 133, 135, 135, 145, 146, 149, 153, 154, 156, 175, 181, 185, 186, 187, 190, 254, 256, 365, 376, 377, 421, 422, 434, 445, 460, 466, 485, 485, 486, 522, 535, 539, 544, 546, 556, 561, 572, 573, 585, 590, 604, 607, 622, 624, 624, 624, 626, 626, 640, 651, 698, 707, 712, 783, 785, 793, 797, 813, 817, 841, 848, 853, 861, 885, 892], "frequencies_at_zone_boundary_cm-1": {"q = (0, 1/2, 0)": [63, 63, 63, 63, 92, 92, 128, 128, 131, 131, 143, 143, 150, 150, 162, 162, 183, 183, 188, 188, 188, 188, 254, 254, 371, 371, 408, 408, 422, 422, 452, 452, 461, 461, 486, 486, 537, 537, 539, 539, 561, 561, 565, 565, 585, 585, 588, 588, 616, 616, 624, 624, 626, 626, 637, 637, 660, 660, 720, 720, 782, 782, 796, 796, 816, 816, 843, 843, 858, 858, 888, 888], "q = (1/2, 0, 0)": [106, 106, 107, 107, 125, 125, 127, 127, 130, 130, 137, 137, 144, 144, 156, 156, 173, 173, 180, 180, 185, 185, 254, 254, 394, 394, 438, 438, 450, 450, 452, 452, 475, 475, 476, 476, 502, 502, 530, 530, 535, 535, 570, 570, 572, 572, 580, 580, 619, 619, 626, 626, 642, 642, 648, 648, 680, 680, 692, 692, 744, 744, 791, 791, 828, 828, 844, 844, 855, 855, 900, 900], "q = (1/2, 1/2, 0)": [108, 108, 110, 110, 117, 117, 117, 117, 136, 136, 141, 141, 153, 153, 154, 154, 169, 169, 180, 180, 185, 185, 254, 254, 402, 402, 437, 437, 438, 438, 449, 449, 470, 470, 476, 476, 518, 518, 530, 530, 548, 548, 550, 550, 573, 573, 579, 579, 619, 619, 626, 626, 650, 650, 653, 653, 668, 668, 696, 696, 747, 747, 785, 785, 834, 834, 843, 843, 855, 855, 900, 900], "q = (0, 0, 1/2)": [114, 116, 123, 128, 128, 135, 145, 148, 148, 148, 148, 150, 155, 157, 163, 167, 182, 183, 185, 189, 195, 206, 251, 252, 354, 366, 379, 427, 444, 473, 479, 486, 493, 498, 503, 508, 520, 542, 556, 561, 570, 577, 578, 588, 595, 599, 604, 609, 615, 617, 626, 631, 641, 641, 643, 651, 653, 693, 695, 703, 771, 778, 779, 788, 803, 813, 819, 841, 841, 853, 887, 890], "q = (0, 1/2, 1/2)": [116, 116, 122, 122, 132, 132, 148, 148, 148, 148, 151, 151, 160, 160, 162, 162, 180, 180, 188, 188, 200, 200, 251, 251, 366, 366, 403, 403, 444, 444, 481, 481, 499, 499, 503, 503, 540, 540, 563, 563, 577, 577, 582, 582, 594, 594, 606, 606, 613, 613, 634, 634, 642, 642, 652, 652, 655, 655, 709, 709, 772, 772, 784, 784, 807, 807, 829, 829, 849, 849, 888, 888], "q = (1/2, 0, 1/2)": [122, 122, 129, 129, 137, 137, 143, 143, 151, 151, 152, 152, 152, 152, 162, 162, 168, 168, 193, 193, 196, 196, 251, 251, 393, 393, 452, 452, 472, 472, 479, 479, 497, 497, 499, 499, 503, 503, 531, 531, 566, 566, 588, 588, 599, 599, 604, 604, 626, 626, 646, 646, 651, 651, 652, 652, 675, 675, 691, 691, 737, 737, 777, 777, 821, 821, 838, 838, 853, 853, 873, 873], "q = (1/2, 1/2, 1/2)": [125, 125, 126, 126, 137, 137, 145, 145, 146, 146, 151, 151, 152, 152, 162, 162, 172, 172, 194, 194, 196, 196, 251, 251, 406, 406, 439, 439, 458, 458, 480, 480, 499, 499, 501, 501, 510, 510, 544, 544, 554, 554, 588, 588, 600, 600, 603, 603, 636, 636, 645, 645, 651, 651, 653, 653, 664, 664, 689, 689, 743, 743, 774, 774, 823, 823, 837, 837, 853, 853, 873, 873]}, "dispersion_cm-1": {"(ζ, 0, 0)": {"ζ = 0": [0, 0, 0, 98, 102, 116, 116, 135, 135, 135, 145, 146, 150, 153, 154, 156, 181, 185, 186, 187, 189, 190, 254, 256, 365, 376, 377, 421, 421, 434, 445, 460, 466, 485, 485, 485, 522, 535, 539, 544, 546, 556, 561, 572, 573, 585, 590, 604, 607, 622, 624, 624, 624, 626, 626, 641, 651, 698, 707, 712, 784, 785, 793, 797, 813, 817, 841, 848, 853, 861, 885, 892], "ζ = 1/4*": [60, 61, 89, 110, 112, 118, 120, 131, 132, 135, 137, 141, 148, 152, 156, 158, 178, 179, 182, 185, 187, 188, 254, 255, 379, 384, 398, 426, 428, 458, 460, 461, 466, 481, 482, 482, 493, 527, 529, 535, 536, 562, 562, 569, 571, 579, 587, 588, 613, 621, 622, 624, 625, 626, 645, 654, 667, 694, 706, 707, 750, 756, 790, 799, 827, 829, 840, 845, 848, 863, 894, 895], "ζ = 1/2": [106, 106, 107, 107, 125, 125, 127, 127, 130, 130, 137, 137, 144, 144, 156, 156, 173, 173, 180, 180, 185, 185, 254, 254, 394, 394, 438, 438, 450, 450, 452, 452, 475, 475, 476, 476, 502, 502, 530, 530, 535, 535, 570, 570, 572, 572, 580, 580, 619, 619, 626, 626, 642, 642, 648, 648, 680, 680, 692, 692, 744, 744, 791, 791, 828, 828, 844, 844, 855, 855, 900, 900]}, "(0, ζ, 0)": {"ζ = 0": [0, 0, 0, 98, 102, 116, 116, 133, 135, 135, 145, 146, 149, 153, 154, 163, 175, 185, 186, 187, 187, 190, 254, 256, 365, 376, 377, 421, 421, 434, 449, 460, 466, 485, 485, 485, 522, 535, 539, 544, 547, 556, 561, 572, 573, 585, 590, 604, 607, 622, 624, 624, 625, 626, 626, 640, 651, 698, 707, 712, 783, 785, 794, 797, 813, 817, 841, 848, 853, 861, 885, 892], "ζ = 1/4*": [33, 33, 49, 86, 87, 122, 123, 124, 132, 135, 142, 144, 147, 152, 161, 163, 177, 185, 187, 187, 187, 189, 254, 255, 367, 375, 385, 421, 422, 430, 450, 460, 464, 464, 485, 486, 535, 536, 539, 541, 556, 558, 562, 569, 570, 586, 589, 599, 607, 624, 624, 626, 626, 629, 630, 639, 643, 687, 707, 722, 782, 784, 794, 797, 814, 817, 841, 846, 854, 860, 886, 891], "ζ = 1/2": [63, 63, 63, 63, 92, 92, 128, 128, 131, 131, 143, 143, 150, 150, 162, 162, 183, 183, 188, 188, 188, 188, 254, 254, 371, 371, 408, 408, 422, 422, 452, 452, 461, 461, 486, 486, 537, 537, 539, 539, 561, 561, 565, 565, 585, 585, 588, 588, 616, 616, 624, 624, 626, 626, 637, 637, 660, 660, 720, 720, 782, 782, 796, 796, 816, 816, 843, 843, 858, 858, 888, 888]}, "(0, 0, ζ)": {"ζ = 0": [0, 0, 0, 98, 102, 116, 116, 133, 135, 135, 145, 146, 149, 154, 156, 163, 175, 181, 185, 186, 187, 190, 254, 256, 365, 376, 377, 421, 421, 434, 445, 460, 466, 485, 485, 485, 522, 535, 539, 544, 546, 556, 566, 572, 573, 585, 590, 604, 607, 622, 624, 624, 625, 626, 626, 640, 651, 698, 707, 712, 783, 785, 793, 797, 813, 817, 841, 848, 853, 861, 885, 892], "ζ = 1/4*": [86, 86, 112, 121, 123, 128, 135, 136, 137, 142, 147, 149, 150, 157, 167, 173, 175, 176, 180, 182, 187, 187, 253, 254, 360, 372, 378, 430, 445, 452, 462, 474, 482, 483, 494, 494, 521, 543, 551, 556, 557, 558, 572, 580, 582, 597, 600, 602, 606, 620, 624, 633, 633, 638, 639, 641, 641, 696, 704, 705, 779, 784, 785, 788, 810, 813, 833, 842, 846, 859, 885, 889], "ζ = 1/2": [114, 116, 123, 128, 128, 135, 145, 148, 148, 148, 148, 150, 155, 157, 163, 167, 182, 183, 185, 189, 195, 206, 251, 252, 354, 366, 379, 427, 444, 473, 479, 486, 493, 498, 503, 508, 520, 542, 556, 561, 570, 577, 578, 588, 595, 599, 604, 609, 615, 617, 626, 631, 641, 641, 643, 651, 653, 693, 695, 703, 771, 778, 779, 788, 803, 813, 819, 841, 841, 853, 887, 890]}}, "density_of_states": {"bin_width_cm-1": 50, "percent_of_modes": [0, 2, 15, 14, 0, 3, 0, 3, 3, 10, 6, 10, 11, 5, 3, 4, 7, 5, 0]}, "mean_frequency_cm-1": 467, "mean_frequency_by_element_cm-1": {"Ho": 139, "W": 186, "B": 619}, "debye_temperature_of_the_mean_frequency_K": 895, "widest_gap_cm-1": 98, "branch_groups": [{"branches": 22, "range_cm-1": [0, 206], "kinetic_energy_percent": {"Ho": 54, "W": 44}}, {"branches": 2, "range_cm-1": [251, 256], "kinetic_energy_percent": {"W": 98}}, {"branches": 36, "range_cm-1": [354, 723], "kinetic_energy_percent": {"B": 99}}, {"branches": 10, "range_cm-1": [734, 863], "kinetic_energy_percent": {"B": 100}}, {"branches": 2, "range_cm-1": [873, 900], "kinetic_energy_percent": {"B": 100}}], "zero_point_energy_meV_per_atom": 86.8, "vibrational_free_energy_meV_per_atom": {"50 K": 87, "100 K": 86, "200 K": 79, "298 K": 66, "600 K": -4, "1000 K": -149}, "vibrational_entropy_J_per_K_mol_atoms": {"50 K": 0.8, "100 K": 3.5, "200 K": 9.5, "298 K": 15.1, "600 K": 28.7, "1000 K": 40.5}, "isochoric_heat_capacity_J_per_K_mol_atoms": {"50 K": 2.2, "100 K": 6.0, "200 K": 11.8, "298 K": 16.3, "600 K": 22.0, "1000 K": 23.8}, "isochoric_specific_heat_at_298_K_J_per_g_K": 0.25, "mean_on_site_force_constant_N_per_m": {"Ho": 202, "W": 434, "B": 258}, "rms_displacement_along_one_axis_at_298_K_Å": {"Ho": 0.052, "W": 0.041, "B": 0.06}, "rms_displacement_along_one_axis_at_0_K_Å": {"Ho": 0.028, "W": 0.024, "B": 0.052}, "rms_displacement_by_axis_at_298_K_Å": {"Ho": {"a": 0.052, "b": 0.052, "c": 0.05}, "W": {"a": 0.041, "b": 0.041, "c": 0.041}, "B": {"a": 0.058, "b": 0.058, "c": 0.062}}}, "structure": {"cell": {"a": 6.009, "b": 11.61, "c": 3.608}, "sites": [["Ho", "4g", 0.1275, 0.1493, 0], ["W", "4g", 0.1303, 0.4159, 0], ["B", "4h", 0.0236, 0.6935, 0.5], ["B", "4h", 0.114, 0.5475, 0.5], ["B", "4h", 0.1335, 0.9681, 0.5], ["B", "4h", 0.213, 0.8136, 0.5]], "relaxed_in": "r²SCAN", "starting_structure": "a calculated one from the Materials Project"}, "ground_state": {"method": "r²SCAN", "program": "our DFT code", "energy_above_hull_meV_per_atom": 0, "magnetic_order_without_4f_moments": "none"}, "notes_on_the_results": {"notes": ["The optical frequencies at Γ are without the shift of the longitudinal modes, which takes none above the highest.", "The zone's boundary is listed only where a wave doubles the cell. The softest mode there has 46% of its kinetic energy on Ho and 46% on W, and moves the atoms mostly along c."]}, "run_times": {"this_property": ["Our DFT code, r²SCAN single point, 105 runs: from 16 s (24 atoms, 240 k-points) to 91 s (48 atoms, 120 k-points) on 16 vCPUs, summing to 93 min.", "Our DFT code, r²SCAN DFPT permittivity and Born charges with their ground state (24 atoms, 162 k-points, 400-point k-mesh for the field's response in a reduced basis): 6.2 min on 16 vCPUs (AMD EPYC).", "Our DFT code, r²SCAN DFPT permittivity and Born charges with their ground state (24 atoms, 616 k-points, 9,504-point k-mesh for the field's response in a reduced basis): 29 min on 32 vCPUs (Intel Xeon).", "phonopy, phonon spectrum and thermal properties from given force constants (24 atoms): 5 s on 4 vCPUs (AMD EPYC).", "phonopy, phonon density of states from given force constants (24 atoms): 2 s on 4 vCPUs (AMD EPYC).", "phonopy, phonon dispersion from given force constants (24 atoms): 3 s on 4 vCPUs (AMD EPYC).", "Together these used 42 vCPU-hours."]}}